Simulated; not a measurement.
{"fragment": "Al(C2H5)3", "formula": "AlC6H15", "covered_by": "Cl*, 10 in the cell, or 7.2 a nm²", "face": "Al₃Ta(110)", "about": "Part of a network of reactions for the thermal atomic layer deposition of Al3Ta on itself. The slab was cut from the crystal at rev-vdW-DF2's lattice (a = 3.846, c = 8.550 Å), and is 8.1 Å thick, with its lowest 57% of atoms held and Al outermost. In rev-vdW-DF2 it had the lowest surface energy of 23 endings of 9 low-index faces that aren't polar, each in its smallest cell, at chemical potentials midway between those of the film's equilibria with its two neighbouring solids. In rev-vdW-DF2's tests of this slab with Cl, CO and an adatom, a finer k-mesh than the energies' moved an energy of adsorption by up to 0.01 eV (0.7%), a wider cell (where the site was the same) by 0.01 eV (0.6%), and more held layers by 0.04 eV (2.3%), where the percentages are of those energies' mean size.", "method": "Plane-wave PAW DFT in our DFT code. rev-vdW-DF2 made the structures and vibrations, from starts that learned potentials proposed, and r²SCAN+rVV10, optB88-vdW and RPBE are single points on those structures. optB88-vdW is close kin to rev-vdW-DF2, so their agreement shows little. RPBE has no dispersion, so it binds large fragments too weakly, to the slab and to each other. A star marks what is adsorbed. Energies are electronic, with no zero-point energy unless they say so. PET-MAD ran with D3 dispersion. The slab is Al66Ta18, with its lowest 48 atoms held, in a cell of 1.40 nm² by 27.5 Å, with a dipole correction. Its k-mesh is 2×2 shifted for structures and 3×3 for energies, which are extrapolated from a Gaussian smearing of 0.2 eV. Each energy had a search for lower electronic states. rev-vdW-DF2's also tested for a magnet, and the other methods have spin only where it found one. In a bond or a structure the slab's atoms are marked (s) and the layer's (l), and z is from the slab's highest atom under the layer alone. Atoms count as bonded within 1.22 times the sum of their covalent radii plus 0.1 Å, and hollows of different stacking aren't told apart. Wavenumbers are with the slab held still, so by the reduced mass the stretch of a bond to one of its atoms is too low, by up to about half where that atom is much the lighter. The layer is held still too, so the stretch of a heavy atom's bond to one of its light atoms can be several times too low. The layer's copies are spectators, and whatever the equation names is added to them. Every structure has that same count, which stay whole on the slab but are arranged anew, and its energy is taken against the layer alone, as its own search arranged it, which needn't be the lowest way. What is added can squeeze the spectators into the rest of a small cell, which can cost more than on a wide face at this coverage. Only a metal atom that is added, bare or in a complex, may bond to spectators, and not if one of its ligands is their like. Any other bond to one counts as another species, and so as another step. Whether such a layer would form, or last at a process's temperature, isn't tested here.", "the_layer_alone_in_rev-vdW-DF2": {"copies_by_their_bonds": {"Cl to 2 Al": 8, "Cl to 1 Al": 1, "Cl to 2 Al and 1 Ta": 1}, "it_rebuilds_the_face": "It moves atoms of the slab by up to about 1.4 Å."}, "known_errors": ["Against 9 binding energies of H, O and small molecules on Ru, Rh and Ir, derived from measurements, the mean absolute error was 0.33 eV (29% of the mean size) in rev-vdW-DF2, 0.49 (43%) in r²SCAN+rVV10, 0.33 (29%) in optB88-vdW and 0.29 (25%) in RPBE. In rev-vdW-DF2, all of them were too strong. RPBE's error is mostly that of NH₃ and two alkanes, which it binds too weakly or not at all. In rev-vdW-DF2, 7 differences between them of over 0.2 eV (0.61 on average) were 25% off, and 100% had the right sign. So rev-vdW-DF2 missed our pass mark (0.2 eV and 25%, with differences under 50% off and 85% right in sign). Trends between faces are barely tested. No measured case had a halogen, a precursor or a large ligand, or was on Mo or a compound.", "In all 26 whole reactions that were checked against tabulated enthalpies (of metal halides, carbonyls and RuO₄), all four methods put the way from the gaseous precursor to the film too far uphill, by a mean 1.6 to 1.9 eV a molecule (47% to 57% of the mean size). Their spread doesn't show this error, and how it's shared among the steps is unknown.", "That check is of clean faces. Among spectators only two values were checked, water's binding among O on Ru and CO's barrier to burning among O on Rh (with 0.44 of a layer, against the measured 0.5), and the mean absolute error was 0.18 eV (20% of the mean size) in rev-vdW-DF2, 0.33 (37%) in r²SCAN+rVV10, 0.18 (21%) in optB88-vdW and 0.27 (30%) in RPBE. These are too few for a pass.", "A lower arrangement may exist. A fragment that is no step's reactant has seldom had such a start.", "Of 161 random states and tops on covered faces, a search twice as long from another seed found one lower by over 0.1 eV for 29 (18%), by 1.12 eV at most, and only a higher one for 25. It found one for 1 of the 2 that had none.", "In 14 random cases with no spin in the narrower cells, VASP's r²SCAN+rVV10 gave the saddles' heights over their two ends within 0.008 eV of this program's on average (1.0% of their mean size), and 0.04 eV at worst."], "search": "The learned potential PET-MAD relaxed 112 starts, and then 96 changes to the lowest. The starts brought the free molecule down onto the layer or into a hole in it, or took its poses from the clean face, so a lower form may lie behind a barrier. Some were set aside, as one of the slab's atoms left its site (7 starts); it broke up (6 starts). Another learned potential relaxed the lowest again. DFT relaxed 6 of the proposed structures. The given state is from one that was taken from the path of a step.", "reaction": "Al(C2H5)3(g) → Al(C2H5)3*", "its_energy_eV": {"covered": {"rev-vdW-DF2": -1.35, "r²SCAN+rVV10": -1.55, "optB88-vdW": -1.56, "RPBE": 0.02, "range": "1.58 eV, 141% of their mean size (0.21 eV without RPBE)", "signs": "too near zero to tell"}, "clean": {"rev-vdW-DF2": -1.42, "r²SCAN+rVV10": -1.61, "optB88-vdW": -1.39, "RPBE": -0.05}}, "rise_from_the_clean_face_eV": {"rev-vdW-DF2": 0.07, "r²SCAN+rVV10": 0.06, "optB88-vdW": -0.18, "RPBE": 0.07, "range": "0.25 eV, of values near zero (0.25 eV without RPBE)", "signs": "differ"}, "in_rev-vdW-DF2": {"bonded": "C to 1 Al; Al to a spectator's Cl", "bonded_on_the_clean_face": "Al to 2 Al and 1 Ta; C to 1 Al (×2)", "bonds_to_the_slab_Å": {"C9–Al(s)": [2.03]}, "own_bonds_Å": {"Al1–C2": 1.96, "C2–C5": 1.54, "Al1–C9": 2.48, "C9–C12": 1.53, "Al1–C16": 1.96, "C16–C19": 1.54}, "bader_charge_e": 0.11, "bader_charges_e": {"Al1": 2.24, "C2": -0.68, "C5": 0.03, "C9": -0.72, "C12": 0.03, "C16": -0.68, "C19": 0.04}, "work_function_eV": {"the_layer_alone": 5.32, "with_it": 4.77}, "to_the_nearest_spectators_Å": ["Al1–Cl(l) 2.28", "H4–Cl(l) 2.87", "H18–Cl(l) 2.90"], "structure_Å": "Al1 0.00 0.00 3.38; C2 -1.68 -0.35 4.34; H3 -1.55 0.02 5.37; H4 -2.51 0.23 3.91; C5 -2.04 -1.85 4.37; H6 -2.20 -2.26 3.36; H7 -2.97 -2.03 4.94; H8 -1.25 -2.46 4.84; C9 -0.45 1.98 1.96; H10 0.57 1.62 2.27; H11 -1.14 1.15 1.72; C12 -1.05 2.97 2.97; H13 -2.04 3.30 2.64; H14 -0.42 3.86 3.08; H15 -1.18 2.54 3.98; C16 1.78 0.31 4.14; H17 1.97 -0.52 4.85; H18 2.54 0.18 3.34; C19 2.00 1.66 4.85; H20 1.28 1.81 5.67; H21 1.88 2.51 4.16; H22 3.01 1.74 5.28; Al(s) 0.25 2.68 0.20; Cl(l) 0.21 -1.32 1.54; Cl(l) -3.62 -0.46 1.35; Cl(l) 4.53 1.63 1.81"}, "notes": ["Al(C2H5)3* is bound differently on the clean face (Al to 2 Al and 1 Ta; C to 1 Al (×2)), so the two faces' values are of unlike states."], "doubts": ["Some of these results are doubtful; see the notes after them."], "notes_on_the_results": {"doubts": ["Al(C2H5)3*, with the layer, moves an atom of the slab by about 1.78 Å, so it doesn't simply lie on the face as that was cut.", "In rev-vdW-DF2 1 of 5 starts of Al(C2H5)3* on the clean face didn't stay as they were. The lowest of those became Al(C2H5)2* + C2H5*, 0.01 eV above the given state, which may be short-lived.", "On PET-MAD 37 of 112 starts of Al(C2H5)3* on the clean face broke up, so it may split as it lands. Its state is only the lowest that stayed whole."]}, "run_times": ["a search for a fragment's layers with the learned potential PET-MAD (108 atoms): 2,797 s on 16 vCPUs (AMD EPYC).", "anneals by molecular dynamics, and relaxations with a learned potential, and not DFT (94 atoms): 126 s on one shared H100.", "relaxations with a learned potential, and not DFT, 2 runs (94 to 116 atoms): 1 s each on one shared H100.", "rev-vdW-DF2 relaxation of a slab in our DFT code, 11 runs (94 to 116 atoms): 69 to 388 s each on 16 vCPUs (AMD EPYC, Intel Xeon).", "rev-vdW-DF2 single point on a slab in our DFT code, with a search for lower electronic states, 4 runs (94 to 116 atoms): 23 to 360 s each on 16 vCPUs (AMD EPYC).", "a search for a fragment's poses with the learned potential PET-MAD (106 atoms): 1,658 s on 16 vCPUs (AMD EPYC).", "a search for a fragment's poses among spectators with the learned potential PET-MAD (116 atoms): 970 s on 16 vCPUs (AMD EPYC).", "r²SCAN+rVV10 single point on a slab in our DFT code, with a search for lower electronic states, 2 runs (94 to 116 atoms): 404 to 572 s each on 16 vCPUs (Intel Xeon).", "optB88-vdW single point on a slab in our DFT code, with a search for lower electronic states, 2 runs (94 to 116 atoms): 86 to 176 s each on 16 vCPUs (AMD EPYC, Intel Xeon).", "RPBE single point on a slab in our DFT code, with a search for lower electronic states, 2 runs (94 to 116 atoms): 34 to 50 s each on 16 vCPUs (AMD EPYC).", "rev-vdW-DF2 force constants of an adsorbate by finite differences in our DFT code, 4 runs (116 atoms): 453 to 665 s each on 16 vCPUs (AMD EPYC)."]}